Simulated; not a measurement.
{"formula": "TlPu3F10", "space_group": "C2/m", "property": "relaxed structure and formation energy", "method": {"name": "r²SCAN", "program": "dft", "known_error": "On compounds of Pa to Cm in our tests, with or without rVV10, it missed over 50 measured formation enthalpies by 0.07 to 0.08 eV per atom and 147 volumes by 2.2% on average."}, "notes": ["A learned potential took the relaxation's first steps, and DFT finished it. No distortion of lower symmetry was looked for, except any that an order of spins or orbitals brings, so the crystal may be unstable against one.", "The values with spin–orbit coupling rest on a further run, with no atom moved and the spins started along c. All the others leave it out. With Pa to Cm we haven't tested the coupling's effect on the formation energy against measurement, and it can differ much between functionals and between programs.", "The hull is built from a list of measured and predicted phases of these elements, in the same method. Most of those were relaxed by a learned potential and then loosely by DFT, which in a few left the potential's cell as it was.", "In our tests the cohesive energies of Th to Cm missed by up to 1 eV per atom.", "Without spin–orbit coupling, which lowers free atoms of Tl, Pb, Bi and Po, the cohesive energy is too high.", "The density takes Pu's mass number as 244.", "A label such as Pu1 counts that element's sites, in the structure's order.", "The formation energy is relative to hcp Tl, distorted δ-Pu (not its usual form, antiferromagnetic in r²SCAN, unlike the real metal) and F₂ molecules.", "Our list of phases has no other structure of this formula, so none was compared.", "A partly filled 5f shell has several states in r²SCAN, and a calculation can end in one that is up to 0.1 eV per atom above the lowest, with another gap and another ranking of the magnetic orders. An order of the 5f electrons can distort a crystal far more here than it really does: in our tests it strained a cubic one by 3.5%.", "The moments on plutonium are the spins alone, without the orbital moment, which opposes the spin and is usually as large or larger. The real moments on plutonium, and their order, may be quite different, or they may vanish. With five 5f electrons plutonium's real moment is about 1 μB at most, and with six it is zero, so a larger spin here doesn't mean a larger real moment.", "Plutonium has no stable isotope, so this crystal is radioactive.", "With spin–orbit coupling a gap in r²SCAN is usually too narrow, so it needn't be nearer the real one than the gap without.", "r²SCAN can choose the wrong magnetic order, or give one to a crystal that really has none."], "caution": "Some of these results are doubtful; see the notes after them.", "structure": {"cell": {"a": 14.84, "b": 8.568, "c": 8.587, "beta": 125.17}, "sites": [["Tl", "4i", 0.2464, 0, 0.2509], ["Pu", "4i", 0.239, 0, 0.7221], ["Pu", "8j", 0.0094, 0.2407, 0.7499], ["F", "4g", 0, 0.1692, 0], ["F", "4i", 0.1077, 0, 0.3786], ["F", "4i", 0.1134, 0, 0.8392], ["F", "4i", 0.494, 0, 0.6644], ["F", "8j", 0.1116, 0.2239, 0.6081], ["F", "8j", 0.1646, 0.3262, 0.3298], ["F", "8j", 0.1709, 0.338, 0.0075]], "relaxed_in": "r²SCAN", "before_relaxation": {"source": "a calculated one from the Alexandria database", "space_group": "Fm-3m", "cell": {"a": 12.216}, "sites": [["Tl", "8c", 0.25, 0.25, 0.25], ["Pu", "24e", 0.2598, 0, 0], ["F", "32f", 0.3879, 0.3879, 0.3879], ["F", "48h", 0, 0.1647, 0.1647]]}}, "values": {"formation_energy_eV_per_atom": -3.805, "energy_above_hull_meV_per_atom": 58, "cohesive_energy_eV_per_atom": 5.28, "band_gap_eV": 0.76, "gap_is_direct": false, "least_direct_gap_eV": 0.77, "density_g_per_cm3": 8.38, "volume_Å3_per_atom": 15.94, "magnetic_order": "ferromagnetic", "kind_of_order_is_decided_in_this_method": false, "net_moment_μB_per_formula_unit": 15.0, "formation_energy_with_spin_orbit_eV_per_atom": -3.768, "band_gap_with_spin_orbit_eV": 0.64, "dimensions_of_bonding": 3, "is_polar": false, "nearest_neighbours_Å": {"Pu–F": 2.28, "Tl–F": 2.83}, "neighbours": {"Tl": "16 F at 2.83 to 3.48 Å", "Pu1 and Pu2": "8 F at 2.28 to 2.58 Å [PuF₈ square antiprism]", "F1, F6 and F7": "2 Pu at 2.28 to 2.37 Å (148 to 149° apart) and 2 Tl at 3.27 to 3.39 Å", "F2, F3 and F5": "3 Pu at 2.42 to 2.58 Å and 1 Tl at 2.83 to 2.93 Å", "F4": "2 Pu at 2.31 Å (148° apart) and 1 Tl at 3.33 Å"}, "lowest_mixture_of_other_formulas": [{"formula": "PuF3", "space_group": "P6_3cm", "share_of_atoms": 0.857, "formation_energy_eV_per_atom": -4.194, "structure_is_by_analogy": true}, {"formula": "TlF", "space_group": "Pbcm", "share_of_atoms": 0.143, "formation_energy_eV_per_atom": -1.882, "structure_is_from": "the Materials Project"}], "energy_above_that_mixture_meV_per_atom": 58}, "notes_on_the_results": {"notes": ["The crystal's relaxation began in space group Fm-3m with 28 atoms in the primitive cell, and didn't keep that symmetry.", "Through its 16 F, Tl shares faces with 12 Pu, and edges with 6 Tl. Through its 8 F, each Pu shares faces with 4 Tl, edges with 4 Pu, and corners with 4 Pu.", "The magnetic order is undecided, since the lowest states are too close to rank with confidence.", "The gap depends on the order: in r²SCAN and on the same k-points, another state, with opposed spins and no net moment, has a gap that is 0.08 eV wider. Relaxing the crystal in its magnetic order failed or led to another order, so its structure is not its own minimum.", "The band gap is indirect, from the zone-boundary point k = (1, 0, 0) to a point near k = (0.6, 0, −0.24). Both edges of the gap belong to the majority spin. The least direct gap within one spin lies at the zone-boundary point k = (1, 0, 0). r²SCAN puts the filled 5f levels of plutonium too high and the empty ones too low, so the real gap may be much wider than r²SCAN's, as it was by 1.5 to 2 eV in our tests of three dioxides. Here k is in the reciprocal axes of the conventional cell.", "Spin–orbit coupling changes the gap by at most a third, and on average narrows the direct gaps by under a third of the least one, so the bands are taken not to be inverted by it. Its band edges weren't searched for again with spin–orbit coupling, so its gap with that may be too wide."]}, "run_times": {"relaxation_and_ground_state": ["The learned potential PET-OMat, first guess at the structure, which DFT may not use (28 atoms): 12 s on 4 vCPUs (AMD EPYC).", "r²SCAN single point, 8 runs (28 atoms, spin-polarised): from 15 s to 5.0 min (both of those: 3×3×3 k-mesh, light settings) on 4 vCPUs (AMD EPYC), summing to 15 min.", "r²SCAN single point, 14 runs (spin-polarised): from 26 s (56 atoms, 16 k-points, light settings) to 5.0 min (56 atoms, 54 k-points) on 16 vCPUs, summing to 32 min.", "r²SCAN relaxation, 8 runs (spin-polarised): from 25 s (28 atoms, 5×5×5 k-mesh, 2 steps) to 37 min (56 atoms, 54 k-points, 4 steps) on 16 vCPUs, summing to 2.2 h.", "r²SCAN relaxation, 3 runs (56 atoms, spin-polarised): from 20 min to 40 min (both of those: 54 k-points, 6 steps) on 32 vCPUs (AMD EPYC), summing to 97 min.", "r²SCAN relaxation, with its SCF unconverged, 4 runs (spin-polarised): from 2.3 min (28 atoms, 4×4×4 k-mesh) to 18 min (56 atoms, 54 k-points) on 16 vCPUs, summing to 32 min.", "r²SCAN single point with band energies, 3 runs (28 atoms, spin-polarised): from 4.2 min (3×3×3 k-mesh, bands at 15 k-points) to 6.3 min (96 k-points, bands at 107 k-points) on 16 vCPUs, summing to 15 min.", "r²SCAN+SOC single point with band energies (28 atoms, 3×3×3 k-mesh, bands at 15 k-points): 10 min on 16 vCPUs (Intel Xeon).", "Together these used 111 vCPU-hours."]}}